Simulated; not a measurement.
{"formula": "GdAtCl2", "space_group": "C2/m", "property": "Mössbauer parameters", "of": {"nucleus": "155Gd"}, "method": {"name": "r²SCAN+rVV10", "program": "dft", "known_error": "In our tests its isomer shifts missed 17 measured ones by 0.02 mm/s on average, of a range of 0.7."}, "notes": ["The parameters are for atoms at rest. Velocities are for the γ ray of 86.5 keV. The coupling is eQVzz, for the ground level's tabulated quadrupole moment Q of +1270 mb (Stone, IAEA, INDC(NDS)-0833, 2021).", "The isomer shift is against a source in SmPd₃, from the density at the nucleus by a straight line that is fitted to the measured shifts of 17 sites. Thirteen of those sites are in closely related silicides, and none is in an oxide. In our tests on three metals, Vzz was 0.4 to 1.6 times the measured one.", "Spin–orbit coupling is left out, which can move the gradients at and beside Gd and At. In our tests it moved some heavy elements' by next to nothing, and Bi's in Bi₂Se₃ by over half.", "The gradients are those of the magnetic state, whose order, uneven filling of the orbitals or slight distortion can give a site a gradient or an asymmetry that the structure's symmetry forbids.", "The remaining notes are on the crystal's structure and ground state.", "Nearly all the compounds of At from which the hull is built are copies of like elements' compounds, so a missing competing phase is likelier than usual.", "Spin–orbit coupling, left out unless a result names it, is strong in At. In our r²SCAN tests it raised four astatides' formation energies by 0.2 eV per At atom, lowered KAtF₄'s by as much, and narrowed the astatides' gaps by up to 0.9 eV.", "The gap of a halide in r²SCAN+rVV10 is typically 25 to 35% too narrow, by our tests.", "With spin–orbit coupling a gap in r²SCAN+rVV10 is usually too narrow, so it needn't be nearer the real one than the gap without.", "r²SCAN+rVV10 can choose the wrong magnetic order, or give one to a crystal that really has none."], "structure": {"cell": {"a": 6.794, "b": 13.271, "c": 6.473, "beta": 99.32}, "sites": [["Gd", "4g", 0, 0.1681, 0], ["At", "4i", 0.2291, 0, 0.2842], ["Cl", "8j", 0.2853, 0.1916, 0.7649]], "relaxed_in": "r²SCAN+rVV10", "starting_structure": "a guess, made by putting other elements into another crystal's structure, with its cell estimated from like compounds, by learned potentials and a fit to DFT's volumes"}, "values": {"sites": {"Gd": {"isomer_shift_mm_per_s": 0.52, "quadrupole_coupling_mm_per_s": -2.12, "Vzz_1e21_V_per_m2": -4.81, "asymmetry": 0.04, "Vzz_axis": "at 15° to its shortest bond (to Cl)"}}}, "ground_state": {"method": "r²SCAN+rVV10", "program": "dft", "energy_above_hull_meV_per_atom": 49, "magnetic_order": "antiferromagnetic"}, "notes_on_the_results": {"notes": ["No hyperfine field is given, since in our tests at Eu and Gd its contact part was 3 to 8 times the whole measured field."]}, "run_times": {"this_property": ["r²SCAN+rVV10 single point with electric field gradients (8 atoms, 135 k-points, spin-polarised): 91 s on 16 vCPUs (Intel Xeon)."]}}